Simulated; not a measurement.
{"material": "amorphous Ni₆₀Nb₃₁Mo₉", "nominal_atomic_percent": {"Mo": 9.0, "Nb": 31.0, "Ni": 60.0}, "how_its_cells_were_made": "The learned potential PET-MAD-S 1.6 cooled 6 melts of about 100 atoms (starting temperature 1800 to 2300 K) at 14 to 18 K/ps, with its pressure corrected to DFT's, to 45% of their starting temperature, and then to 300 K in a few ps. VASP, in r²SCAN at one k-point, without spin, then relaxed each glass's atoms and volume at 0 K. So fast a quench leaves more disorder than a real glass has, and the composition may really crystallise or unmix.", "cell": "Number 5 of 6. One cell's values scatter about the glass's.", "atoms_in_the_cell": {"Mo": 9, "Nb": 30, "Ni": 59}, "structure": {"method": "A learned potential's quench, relaxed in r²SCAN by VASP.", "cubic_cell_side_angstrom": 10.933, "positions_angstrom": {"Mo": [[5.51, 7.5, 2.81], [0.84, 9.45, 8.42], [3.31, 9.47, 8.64], [3.72, 0.0, 10.56], [7.2, 8.21, 0.58], [6.94, 7.31, 9.26], [5.62, 9.67, 4.17], [9.62, 7.69, 3.99], [0.82, 6.87, 4.87]], "Nb": [[9.16, 1.7, 2.7], [1.42, 2.8, 6.62], [5.9, 3.17, 6.14], [2.98, 8.23, 3.51], [0.36, 5.42, 9.3], [4.92, 0.8, 8.01], [4.63, 5.26, 9.2], [8.71, 10.27, 5.32], [5.18, 10.33, 1.77], [1.76, 10.71, 6.03], [8.2, 10.9, 0.65], [9.07, 9.09, 8.16], [7.96, 0.95, 7.97], [6.5, 9.2, 6.86], [6.76, 6.15, 6.79], [8.63, 5.69, 0.08], [6.26, 9.84, 9.63], [4.33, 7.97, 0.01], [10.16, 5.18, 6.27], [10.11, 5.18, 2.88], [0.12, 2.06, 9.26], [8.3, 2.44, 10.59], [2.64, 7.78, 6.52], [1.31, 8.25, 10.78], [8.06, 9.35, 2.78], [1.54, 3.95, 0.94], [0.37, 10.23, 3.48], [5.63, 4.39, 2.42], [2.2, 1.14, 1.96], [4.75, 1.83, 3.68]], "Ni": [[4.26, 5.47, 6.72], [0.75, 8.02, 2.38], [7.71, 6.36, 2.46], [0.41, 2.78, 2.89], [2.04, 1.85, 4.32], [7.2, 7.67, 4.66], [0.2, 7.21, 7.58], [9.01, 6.26, 8.34], [3.82, 6.08, 1.97], [8.87, 7.52, 6.32], [0.18, 6.12, 0.73], [9.86, 10.91, 9.74], [8.01, 3.95, 6.98], [4.89, 7.51, 5.45], [2.49, 6.87, 8.74], [9.39, 3.91, 8.91], [6.18, 0.61, 5.83], [2.29, 4.03, 9.21], [6.08, 1.2, 10.49], [3.95, 4.28, 0.49], [9.67, 3.41, 4.65], [7.2, 3.18, 3.95], [10.82, 1.45, 0.79], [3.11, 3.72, 2.88], [2.46, 9.68, 1.57], [4.32, 2.08, 1.19], [3.8, 3.18, 7.55], [8.24, 1.77, 5.56], [2.22, 2.07, 10.56], [3.2, 5.87, 4.48], [1.64, 5.85, 2.64], [3.22, 10.66, 3.88], [1.17, 4.32, 4.58], [7.19, 4.87, 9.13], [8.11, 5.33, 4.72], [4.12, 9.83, 6.08], [4.79, 7.56, 8.03], [5.96, 5.97, 0.5], [2.28, 1.01, 8.27], [6.34, 2.81, 8.6], [7.06, 0.66, 3.61], [10.59, 9.93, 1.15], [5.6, 5.33, 4.67], [10.14, 3.8, 0.53], [8.07, 3.97, 1.82], [9.51, 7.73, 1.47], [10.51, 0.33, 7.3], [3.75, 1.31, 5.91], [9.95, 2.63, 6.97], [3.55, 3.66, 5.22], [2.51, 6.03, 10.9], [9.9, 7.79, 10.04], [10.88, 9.04, 5.97], [6.68, 2.0, 1.76], [10.62, 1.23, 4.98], [4.27, 2.56, 9.73], [1.27, 10.83, 10.49], [6.18, 3.63, 0.01], [1.79, 5.28, 6.89]]}}, "density": {"method": "The volume that VASP's r²SCAN gave after the learned potential's quench.", "known_error": "Against 31 measured amorphous metals it was 3% high on average, and its root-mean-square error in a change was 9%.", "g_per_cm3": 9.04}, "resistivity": {"method": "Calculated by the Kubo–Greenwood formula, in r²SCAN without spin, by our plane-wave PAW DFT code, at 500 eV on a shifted 3×3×3 mesh. The formula's delta function is broadened to a half-width of 0.1 eV at 1/e of its height. The conductivity is averaged over the axes. The structure is VASP's relaxed one, with no thermal motion, so the temperature enters only by the Fermi function. Spin–orbit coupling, localisation beyond the cell, and a real sample's impurities, voids and surfaces are left out.", "known_error": "It narrowly missed our bar on 93 measured amorphous metals with under 40% of Mn, Fe and Co. It was about 10% low on average, and the root-mean-square error of the logarithm was 26% (32% among films), against 53% for one constant. By a split made afterwards, the 71 that are based on transition metals give 21% against 28%, with 83% of clearly different pairs in the right order, where our bar is 85%. All ten that measure over 300 µΩ cm came out at 0.4 to 0.7 of that. Only one of the 93 held nitrogen, and none was a boride or phosphide of an early transition metal.", "cautions": ["Some of these results are doubtful; see the notes after them."], "at_300_k_microohm_cm": 150.0, "at_other_broadenings_microohm_cm": {"0.05 eV": 159.0, "0.2 eV": 142.0, "0.4 eV": 138.0}, "notes_on_the_results": {"cautions": ["In this cell, the program found no broadening at which the conductivity is level at 300 K.", "Among the checked alloys that were calculated at 100 to 200 µΩ cm, one constant did as well as this method (22%), so a small difference from another such alloy may not be real."]}}, "density_of_states": {"method": "Our sums over the same levels, in r²SCAN without spin, by our plane-wave PAW DFT code, each broadened by exp(−x²/s²) with s = 0.15 eV, and counting both spins.", "known_error": "It wasn't checked against measurements. A measured Sommerfeld coefficient is larger than the bare one, by the electrons' coupling to vibrations and spins.", "at_the_fermi_level_per_ev_and_atom": 0.86}, "run_times": ["r²SCAN ground state and Kubo–Greenwood sums in our DFT code (98 atoms): 257 s on 16 vCPUs (AMD EPYC)."]}